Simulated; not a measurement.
{"formula": "Pd2AgZn9", "space_group": "P4/mmm", "property": "Bader charges", "method": {"name": "r²SCAN, with Bader's analysis of the density", "program": "our DFT code", "known_error": "In our tests on over 100 crystals, our DFT code's and VASP's mean charges of an element differed by 0.01 e in the median, and by about 0.3 e at most, in perchlorates, where our DFT code's match a calculation with all the electrons."}, "notes": ["Sites are numbered by element in the order of the structure's list, and are given only where an element's atoms differ by 0.05 e or more.", "A Bader charge is not an oxidation state: in a salt it's usually smaller, and in an alloy it also counts how the atoms share the space.", "Our own script averages the atoms' charges, and gives any maximum of the density on a bond between two like atoms of a non-metal or metalloid to those atoms.", "Electrons between the atoms, as in an electride, count as an atom's unless the density has a maximum there."], "structure": {"cell": {"a": 3.878, "c": 11.299}, "sites": [["Pd", "2g", 0, 0, 0.3365], ["Ag", "1a", 0, 0, 0], ["Zn", "1c", 0.5, 0.5, 0], ["Zn", "2e", 0, 0.5, 0.5], ["Zn", "2h", 0.5, 0.5, 0.336], ["Zn", "4i", 0, 0.5, 0.1726]], "relaxed_in": "r²SCAN", "starting_structure": "a calculated one from the Alexandria database"}, "values": {"mean_charges_e": {"Pd": -0.65, "Ag": -0.37, "Zn": 0.19}, "charges_of_unlike_sites_e": {"Zn1": 0.09, "Zn2": 0.23, "Zn3": 0.21, "Zn4": 0.18}, "mean_basin_volumes_Å3": {"Pd": 17.6, "Ag": 17.6, "Zn": 13.0}}, "ground_state": {"method": "r²SCAN", "program": "our DFT code", "energy_above_hull_meV_per_atom": 33, "magnetic_order": "none"}, "run_times": {"this_property": ["Our DFT code, r²SCAN single point with Bader charges (12 atoms, 486 k-points): 33 s on 4 vCPUs (AMD EPYC)."]}}